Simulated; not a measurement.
{"formula": "Bi6O7Cl3F", "space_group": "Pnma", "property": "band gap", "method": {"name": "HSE06, without phonons or spin–orbit coupling, but for the values that name the coupling", "program": "dft", "known_error": "In our tests on 56 compounds of Tl, Pb or Bi, HSE06 without spin–orbit coupling missed the measured gap by 0.5 eV on average, and was usually too wide."}, "notes": ["HSE06's band edges were sought on its k-mesh, at points where the ground state's bands lie at or near their edges, and where its own levels pointed to a narrower gap. So a place that symmetry doesn't fix is usually taken from those bands, and is only rough.", "The change that spin–orbit coupling makes to the gap is from HSE06 made self-consistent with it.", "HSE06's band edges weren't searched for again with the coupling, so its gap with that may really be narrower.", "In our tests on 16 gaps under 4 eV, HSE06 with the coupling was 0.2 eV narrower than measured on average, and it can be 1 eV narrower in an ionic crystal.", "Coordinates of k are in the reciprocal axes of the conventional cell."], "caution": "The crystal's structure or ground state is in some doubt; see the notes after the results.", "values": {"band_gap_eV": 3.92, "gap_type": "indirect", "valence_top_at": "near k = (0, 0.41, 0)", "conduction_bottom_at": "Γ", "least_direct_gap_eV": 3.99, "least_direct_gap_at": "Γ", "band_gap_with_spin_orbit_eV": 3.41, "least_direct_gap_with_spin_orbit_eV": 3.48}, "structure": {"cell": {"a": 20.446, "b": 3.83, "c": 15.466}, "sites": [["Bi", "4c", 0.0557, 0.25, 0.0621], ["Bi", "4c", 0.0788, 0.25, 0.7716], ["Bi", "4c", 0.0985, 0.25, 0.3429], ["Bi", "4c", 0.2581, 0.25, 0.9109], ["Bi", "4c", 0.2701, 0.25, 0.213], ["Bi", "4c", 0.4374, 0.25, 0.0618], ["O", "4c", 0.0308, 0.25, 0.6487], ["O", "4c", 0.0426, 0.25, 0.464], ["O", "4c", 0.2133, 0.25, 0.344], ["O", "4c", 0.2055, 0.25, 0.7822], ["O", "4c", 0.367, 0.25, 0.9026], ["O", "4c", 0.3775, 0.25, 0.2153], ["O", "4c", 0.5003, 0.25, 0.5605], ["Cl", "4c", 0.1945, 0.25, 0.5614], ["Cl", "4c", 0.357, 0.25, 0.6859], ["Cl", "4c", 0.3626, 0.25, 0.4414], ["F", "4c", 0.0033, 0.25, 0.1961]], "relaxed_in": "r²SCAN", "starting_structure": "a measured one from the Crystallography Open Database"}, "ground_state": {"method": "r²SCAN", "program": "dft", "energy_above_hull_meV_per_atom": 0, "band_gap_eV": 3.31, "band_gap_with_spin_orbit_eV": 2.81, "magnetic_order": "none"}, "notes_on_the_results": {"notes": ["The remaining notes are on the crystal's structure and ground state.", "The ground state's band edges weren't searched for again with spin–orbit coupling, so its gap with that may be too wide."]}, "run_times": {"this_property": ["HSE06 single point with band energies (68 atoms, 6 k-points, bands at 1 k-point): 89 s on 32 vCPUs (Intel Xeon).", "HSE06+SOC single point with band energies (68 atoms, 6 k-points, bands at 1 k-point): 11 min on 32 vCPUs (AMD EPYC).", "Together these used 6.6 vCPU-hours."]}}